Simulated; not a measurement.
{"fragment": "CHCHCHC", "formula": "C4H3", "face": "Ru(10-11)", "about": "Part of a network of reactions for the thermal atomic layer deposition of Ru on itself. The slab was cut from the crystal at rev-vdW-DF2's lattice (a = 2.711, c = 4.276 Å), and is 6.5 Å thick, with its lowest 50% of atoms held. In rev-vdW-DF2 its surface energy is 10% above that of the lowest face that was tried, (0001). In rev-vdW-DF2's tests of this slab with Cl, CO and an adatom, a finer k-mesh than the energies' moved an energy of adsorption by up to 0.02 eV (1.0%), a wider cell (where the site was the same) by 0.008 eV (0.4%), and more held layers by 0.09 eV (4.8%), where the percentages are of those energies' mean size.", "method": "Plane-wave PAW DFT. rev-vdW-DF2 made the structures and vibrations, from starts that learned potentials proposed, and r²SCAN+rVV10, optB88-vdW and RPBE are single points on those structures. optB88-vdW is close kin to rev-vdW-DF2, so their agreement shows little, and RPBE has no dispersion, so it binds large fragments too weakly. A star marks what is adsorbed. Each fragment is alone in its cell on a clean face, where a film that grows is crowded and rough. Energies are electronic, with no zero-point energy unless they say so. The slab is Ru56, with its lowest 28 atoms held, in a cell of 0.93 nm² by 22.5 Å, with a dipole correction. Its k-mesh is 2×2 shifted for structures and 3×3 for energies, which are extrapolated from a Gaussian smearing of 0.2 eV. Each energy had a search for lower electronic states. rev-vdW-DF2's also tested for a magnet, and the other methods have spin only where it found one. Free molecules and solids were relaxed in rev-vdW-DF2 too, in cells and meshes of their own, and each method has one cutoff for them and the slab. Atoms count as bonded within 1.22 times the sum of their covalent radii plus 0.1 Å, and hollows of different stacking aren't told apart. Wavenumbers are with the slab held still, so by the reduced mass the stretch of a bond to one of its atoms is too low, by up to about half where that atom is much the lighter.", "search": "The learned potential PET-MAD relaxed 112 starts, which were made by docking it at random sites. It then tried 64 changes to the lowest. Another learned potential relaxed 144 more starts. DFT relaxed 5 of the proposed structures.", "known_errors": ["Against 9 binding energies of H, O and small molecules on Ru, Rh and Ir, derived from measurements, the mean absolute error was 0.33 eV (29% of the mean size) in rev-vdW-DF2, 0.49 (43%) in r²SCAN+rVV10, 0.33 (29%) in optB88-vdW and 0.29 (25%) in RPBE. In rev-vdW-DF2, all of them were too strong. RPBE's error is mostly that of NH₃ and two alkanes, which it binds too weakly or not at all. In rev-vdW-DF2, 7 differences between them of over 0.2 eV (0.61 on average) were 25% off, and 100% had the right sign. So rev-vdW-DF2 missed our pass mark (0.2 eV and 25%, with differences under 50% off and 85% right in sign). Trends between faces are barely tested. No measured case had a halogen, a precursor or a large ligand, or was on Mo or a compound.", "A random 75 early fragments were searched again, about three times as hard and from another seed. In rev-vdW-DF2 that found a state over 0.1 eV lower (3% of a mean formation energy) in 6 of them, by at most 0.8 eV. The larger ones among them had had about 50 to 65 starts on PET-MAD, where later ones have 112."], "first_starts_that_became_something_else_on_PET-MAD": {"CHCHCCH*": 3, "CHCCHC* + H*": 2, "CHCHCC* + H*": 1, "CCHCHC* + H*": 1, "others": 1}, "formation_energy_eV": {"reaction": "4 CH4(g) → CHCHCHC* + 6.5 H2(g)", "rev-vdW-DF2": 2.57, "r²SCAN+rVV10": 2.9, "optB88-vdW": 2.81, "RPBE": 4.15, "range": "1.58 eV, 51% of their mean size (0.33 eV without RPBE)", "signs": "agree"}, "in_rev-vdW-DF2": {"bonded": "C to 4 Ru; C to 1 Ru (×2); C to 3 Ru", "bonds_to_the_slab_Å": {"C1–Ru(s)": [2.11, 2.15, 2.16, 2.19], "C2–Ru(s)": [2.23], "C4–Ru(s)": [2.35], "C6–Ru(s)": [2.05, 2.15, 2.23]}, "own_bonds_Å": {"C1–C2": 1.45, "C2–H3": 1.09, "C2–C4": 1.46, "C4–H5": 1.1, "C4–C6": 1.43, "C6–H7": 1.14}, "bader_charge_e": -1.0, "bader_charges_e": {"C1": -0.57, "C2": -0.08, "H3": 0.05, "C4": -0.07, "H5": 0.05, "C6": -0.42, "H7": 0.03}, "work_function_eV": {"clean": 5.2, "with_it": 4.67}, "d_band_centre_of_the_bonded_atoms_when_clean_eV": -1.38, "largest_move_of_a_slab_atom_Å": 0.12, "wavenumbers_cm-1": "201 217 299 334 394 415 484 510 635 699 768 840 940 1039 1103 1167 1293 1335 2602 3021 3039", "poses_and_their_eV_above_it_on_the_structures_mesh": [["C to 4 Ru; C to 1 Ru (×2); C to 3 Ru", 0.0], ["C to 4 Ru; C to 1 Ru (×2); C to 2 Ru", 0.15], ["C to 4 Ru; C to 1 Ru (×2); C to 2 Ru", 0.36], ["C to 3 Ru; C to 1 Ru (×2); C to 2 Ru", 0.57]], "structure_Å": "C1 0.00 0.00 0.86; C2 0.93 -0.56 1.83; H3 0.63 -1.36 2.52; C4 2.18 0.14 2.08; H5 2.77 -0.14 2.96; C6 2.39 1.38 1.40; H7 2.92 2.20 1.98; Ru(s) 1.21 1.43 -0.27; Ru(s) 1.19 -1.34 -0.25; Ru(s) -1.44 1.39 0.05; Ru(s) -1.48 -1.32 0.02; Ru(s) 3.45 0.01 0.11; Ru(s) 3.43 2.80 0.03"}, "run_times": ["a search for a fragment's poses with the learned potential PET-MAD (63 atoms): 376 s on 16 vCPUs (AMD EPYC).", "relaxations with a learned potential, and not DFT (63 atoms): 15 s on one shared H100.", "rev-vdW-DF2 relaxation of a slab, 6 runs (56 to 63 atoms): 27 to 136 s each on 16 vCPUs (AMD EPYC, Intel Xeon).", "rev-vdW-DF2 single point on a slab, with a search for lower electronic states, 3 runs (56 to 63 atoms): 19 to 218 s each on 16 vCPUs (AMD EPYC).", "r²SCAN+rVV10 single point on a slab, with a search for lower electronic states, 2 runs (56 to 63 atoms): 114 to 134 s each on 16 vCPUs (AMD EPYC).", "optB88-vdW single point on a slab, with a search for lower electronic states, 2 runs (56 to 63 atoms): 45 to 134 s each on 16 vCPUs (AMD EPYC, Intel Xeon).", "RPBE single point on a slab, with a search for lower electronic states, 2 runs (56 to 63 atoms): 29 to 65 s each on 16 vCPUs (AMD EPYC, Intel Xeon).", "rev-vdW-DF2 force constants of an adsorbate by finite differences in the DFT code, 2 runs (63 atoms): 195 to 199 s each on 16 vCPUs (AMD EPYC)."]}